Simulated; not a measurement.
{"formula": "LaRuSi", "space_group": "P4/nmm", "property": "vacancy", "of": {"defect": "Ru vacancy", "charge": 0}, "method": {"name": "r²SCAN supercell, relaxed in a fixed cell", "program": "dft", "known_error": "In 25 pure metals the vacancy's energy was 0.3 eV from the measured one on average and up to 1.1 eV off; no alloy or metallic compound was checked, and of magnetic compounds only two oxides, whose O vacancies were 0.3 and 0.9 eV too high."}, "notes": ["It is in a supercell of 48 atoms that repeats every 11.1 Å.", "In the compound the chemical potential of Ru is at most its element's, and wherever it is lower, the vacancy costs less by as much."], "structure": {"origin_choice": 2, "cell": {"a": 4.246, "c": 7.193}, "sites": [["La", "2c", 0.25, 0.25, 0.3132], ["Ru", "2a", 0.75, 0.25, 0], ["Si", "2c", 0.25, 0.25, 0.8374]], "relaxed_in": "r²SCAN", "starting_structure": "a measured one from the Crystallography Open Database"}, "values": {"formation_energy_with_its_atom_put_in_its_element_eV": 2.34, "the_same_with_no_atom_moved_eV": 2.52, "element_as": "hcp Ru (space group P6_3/mmc)", "change_of_net_moment_muB": 0.0}, "ground_state": {"method": "r²SCAN", "program": "dft", "energy_above_hull_meV_per_atom": 0, "magnetic_order": "none"}, "notes_on_the_results": {"notes": ["Relaxing moves the nearest atoms: 4 Si by 0.05 Å inwards.", "A learned potential (PET-OMat) gave DFT its first guess, and found no other low minimum by pushing the atoms around this vacancy."]}, "run_times": {"this_property": ["The learned potential PET-OMat, relaxations of a supercell with a vacancy (47 atoms, 1 defect position): 21 s on 16 vCPUs (AMD EPYC).", "r²SCAN relaxation in a fixed cell, 2 runs (16 k-points): 23 s (48 atoms, 4 steps) and 27 s (47 atoms, 5 steps) on 16 vCPUs (AMD EPYC).", "r²SCAN single point, 3 runs (47 atoms): from 49 s (16 k-points, spin-polarised) to 63 s (144 k-points) on 16 vCPUs (AMD EPYC), summing to 2.9 min.", "r²SCAN single point, 3 runs: from 5 s (6 atoms, 128 k-points) to 41 s (47 atoms, 16 k-points) on 4 vCPUs (AMD EPYC), summing to 65 s.", "Together these used 69 vCPU-minutes.", "Its runs, timed or not, include those on the perfect crystal, but not any shared ones behind its element's energy."]}}